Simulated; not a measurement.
{"formula": "LiAg5Br2Cl4", "space_group": "Amm2", "property": "effective masses", "method": {"name": "r²SCAN+rVV10 without spin–orbit coupling or phonons, as the bare bands' conductivity masses, averaged over each edge's carriers at 300 K", "program": "The DFT code and BoltzTraP2 26.3.1", "known_error": "In our tests against HSE06 with spin–orbit coupling, r²SCAN's mean masses were 8% off for the electrons of 12 semiconductors and 13% off for the holes of nine, which were mostly too light."}, "notes": ["A carrier's mass is the harmonic mean over directions.", "The distance to the next band is the least at one k-point, among the states within 0.1 eV of the edge.", "The remaining notes are on the crystal's structure and ground state.", "r²SCAN+rVV10 puts Cu's and Ag's filled d levels too high, so such a compound's gap is typically 1 to 2 eV too narrow, and can close."], "values": {"electron_mass_mₑ": 0.32, "electron_masses_by_direction_mₑ": {"along a": 0.29, "along b": 0.34, "along c": 0.35}, "electron_density_of_states_mass_mₑ": 0.32, "effective_density_of_conduction_states_at_300_K_per_cm3": 4.5e+18, "conduction_bottom_at": "Γ", "distance_to_the_next_conduction_band_eV": 2.5, "hole_mass_mₑ": 1.3, "hole_masses_by_direction_mₑ": {"along a": 0.67, "along c": 1.3, "along b": 45}, "hole_density_of_states_mass_mₑ": 2.7, "effective_density_of_valence_states_at_300_K_per_cm3": 1.1e+20, "valence_top_at": "Γ", "distance_to_the_next_valence_band_eV": 0.06}, "structure": {"cell": {"a": 7.89, "b": 11.641, "c": 6.096}, "sites": [["Li", "2a", 0, 0, 0], ["Ag", "2b", 0.5, 0, -0.0394], ["Ag", "8f", 0.2396, 0.2056, 0.5689], ["Br", "4e", 0.5, 0.1628, 0.2815], ["Cl", "4c", 0.224, 0, 0.7492], ["Cl", "4d", 0, 0.1624, 0.2251]], "relaxed_in": "r²SCAN+rVV10", "starting_structure": "a calculated one from the Alexandria database"}, "ground_state": {"method": "r²SCAN+rVV10", "program": "dft", "energy_above_hull_meV_per_atom": 53, "magnetic_order": "none"}, "run_times": {"this_property": ["r²SCAN+rVV10 single point with band energies, 6 runs (12 atoms, 45 k-points): from 11 s (bands at 37 k-points) to 1.9 min (bands at 320 k-points) on 16 vCPUs, summing to 3.9 min.", "BoltzTraP2, band interpolation and Boltzmann transport (12 atoms, 4 bands, 529 irreducible k-points): 22 s on 4 vCPUs (AMD EPYC).", "Together these used 64 vCPU-minutes."]}}